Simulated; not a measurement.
{"material": "amorphous In₃₃Sn₂₈Al₂₄Mg₁₅ oxide", "family": "amorphous oxide semiconductors", "design": {"base": "In", "second": "Sn", "second_percent": 28, "third": "Al", "third_percent": 24, "fourth": "Mg", "fourth_percent": 15}, "nominal_atomic_percent": {"Al": 9.36, "In": 12.87, "Mg": 5.85, "O": 61.01, "Sn": 10.92}, "method": "The learned potential PET-MAD-S 1.6 cooled 6 melts of about 99 atoms (starting temperature 3700 to 4000 K) at 82 to 88 K/ps, with its pressure corrected to DFT's, to 45% of their starting temperature, and then to 300 K in a few ps. r²SCAN+rVV10 then relaxed each glass's atoms and volume at 0 K. Springs kept the hot anions from pairing. So fast a quench leaves more disorder than a real glass has, and the composition may really crystallise or unmix. VASP then calculated the cells in r²SCAN+rVV10 at one k-point, without spin. A cell counts as relaxed if no force is over 0.15 eV/Å. A learned potential proposes how the ions follow a strain or a field, and directions in which it slides are pinned. That can leave one cell's modulus a fifth too high. The moduli are Voigt's averages, an upper bound. Neighbours are counted within 1.32 times the cation's usual distance to its three nearest anions, and their means are over the cations. The mean bond length averages each kind of bond's median. The formation energy is from the elements' crystals and molecules, whose runs had their own cutoff and k-meshes, with no correction. The electrons' responses are plain r²SCAN's. The spectrum is of independent electrons on a finer mesh, with the empty bands raised by HSE06's shift. Tauc's line is fitted where α is 30,000 to 200,000 per cm, and no gap is given where it ends well below the cells' lowest transitions. The index is at 633 nm, from ε∞ in a finite field, with that spectrum's dispersion.", "check_against_measurements": {"summary": "Against measurements on dense films and bulk glasses of oxides and oxynitrides, this method's mean error, and its root-mean-square error in a change, were: density 1% low and 5% (45 cases); Young's modulus 18% low and 21% (29 cases); index 1% high and 3% (34 cases); dielectric constant κ 3% low and 37% (76 cases); Tauc gap 13% low and 23% (31 cases, and 1 with no value). Over amorphous materials of all sorts, they were 1% high and 2% for 50 bond lengths, and 1% high and 13% for 53 coordination numbers. No formation energy or thermal conductivity was compared.", "properties": {"density": {"bar": "met", "least_change_taken_as_resolved": "12%"}, "Young's modulus": {"bar": "missed, with an error in a change of 21% (23% among films), against a bar of 11% and 64% for predicting no change", "least_change_taken_as_resolved": "26%"}, "refractive index": {"bar": "missed, with an error in a change of 4.1% among films, against a bar of 3.5% and 19% for predicting no change", "least_change_taken_as_resolved": "7%"}, "dielectric constant κ": {"bar": "missed, with an error in a change of 37% (45% among films), against a bar of 15% and 90% for predicting no change", "least_change_taken_as_resolved": "57%"}, "mean bond length": {"bar": "missed, with an error in a change of 2.7% among films, against a bar of 2% and 22% for predicting no change", "least_change_taken_as_resolved": "4%"}, "mean coordination number": {"bar": "missed, with an error in a change of 13% (15% among films), against a bar of 10% and 69% for predicting no change", "least_change_taken_as_resolved": "17%"}}}, "density_g_per_cm3": {"mean": 5.639, "standard_error": 0.051, "cells": 6}, "youngs_modulus_gpa": {"mean": 119.149, "standard_error": 4.334, "cells": 6}, "refractive_index": {"mean": 1.948, "standard_error": 0.007, "cells": 4}, "static_dielectric_constant": {"mean": 12.961, "standard_error": 0.312, "cells": 4}, "mean_coordination": {"mean": 5.366, "standard_error": 0.057, "cells": 6}, "mean_bond_length_angstrom": {"mean": 2.044, "standard_error": 0.005, "cells": 6}, "formation_energy_ev_per_atom": {"mean": -2.244, "standard_error": 0.006, "cells": 6}, "reuss_lower_bound_on_youngs_modulus_gpa": 104.846, "neighbours": {"Al": {"O": {"number": 4.564, "median_distance_angstrom": 1.814}}, "In": {"O": {"number": 5.675, "median_distance_angstrom": 2.161}}, "Mg": {"O": {"number": 5.143, "median_distance_angstrom": 2.052}}, "O": {"Al": {"number": 0.691, "median_distance_angstrom": 1.814}, "In": {"number": 1.204, "median_distance_angstrom": 2.161}, "Mg": {"number": 0.496, "median_distance_angstrom": 2.052}, "Sn": {"number": 1.039, "median_distance_angstrom": 2.058}}, "Sn": {"O": {"number": 5.8, "median_distance_angstrom": 2.058}}}, "notes_on_the_results": {"remarks": ["HSE06's highest filled and lowest empty levels at Γ, which may be a defect's, lie 2.92, 2.72, 2.91, 2.76 eV apart in the cells. It puts the six levels on each side of the gap 1.11 eV further apart, on average, than r²SCAN does.", "No Tauc gap is given, since the fitted line ends below the cells' lowest transitions.", "The cells' own indices are 1.941, 1.967, 1.935, 1.947, and those cells' mean density is 5.628 g/cm³."]}, "run_times": ["melt and quench on the learned potential PET-MAD-S 1.6 (with VASP's single points, to correct its pressure), 6 runs (97 to 100 atoms): 2,733 to 4,899 s each on 16 vCPUs (AMD EPYC).", "r²SCAN+rVV10 relaxation in VASP, 6 runs (97 to 100 atoms): 443 to 1,827 s each on 16 vCPUs (AMD EPYC).", "r²SCAN response to a field in VASP, 4 runs (100 atoms): 862 to 2,056 s each on 16 vCPUs (AMD EPYC, Intel Xeon).", "r²SCAN+rVV10 force constants in VASP, 4 runs (100 atoms): 794 to 1,162 s each on 16 vCPUs (AMD EPYC).", "r²SCAN+rVV10 elastic constants in VASP, 6 runs (97 to 100 atoms): 1,024 to 2,089 s each on 16 vCPUs (AMD EPYC, Intel Xeon).", "HSE06 levels in VASP, 4 runs (100 atoms): 214 to 396 s each on 16 vCPUs (AMD EPYC).", "r²SCAN optical spectrum in VASP, 4 runs (100 atoms): 1,398 to 2,191 s each on 16 vCPUs (AMD EPYC)."]}